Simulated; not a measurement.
{"formula": "Li2Cu2(SO4)3", "space_group": "C2/c", "property": "Bader charges", "method": {"name": "r²SCAN+U (U = 3 eV on Cu), with Bader's analysis of the density", "program": "our DFT code", "known_error": "In our tests on over 100 crystals, our DFT code's and VASP's mean charges of an element differed by 0.01 e in the median, and by about 0.3 e at most, in perchlorates, where our DFT code's match a calculation with all the electrons."}, "notes": ["Sites are numbered by element in the order of the structure's list, and are given only where an element's atoms differ by 0.05 e or more.", "A Bader charge is not an oxidation state: in a salt it's usually smaller, and in an alloy it also counts how the atoms share the space.", "Our own script averages the atoms' charges, and gives any maximum of the density on a bond between two like atoms of a non-metal or metalloid to those atoms.", "The remaining notes are on the crystal's structure and ground state.", "In our tests on ten oxides and oxychlorides of divalent Cu, the gap in r²SCAN with a U missed measured ones by 0.4 eV on average, and was from 1.0 too narrow to 0.4 too wide.", "r²SCAN+U can choose the wrong magnetic order, or give one to a crystal that really has none."], "values": {"mean_charges_e": {"Li": 0.92, "Cu": 1.4, "S": 4.1, "O": -1.41}, "charges_of_unlike_sites_e": {"O1": -1.39, "O2": -1.43, "O3": -1.41, "O4": -1.4, "O5": -1.46, "O6": -1.39}, "mean_basin_volumes_Å3": {"Li": 3.3, "Cu": 9.5, "S": 3.5, "O": 15.0}}, "structure": {"cell": {"a": 13.257, "b": 8.352, "c": 9.137, "beta": 120.32}, "sites": [["Li", "8f", 0.2303, 0.093, 0.0455], ["Cu", "8f", 0.1164, 0.2509, 0.5305], ["S", "4e", 0, 0.9557, 0.25], ["S", "8f", 0.1477, 0.3927, 0.1722], ["O", "8f", 0.0244, 0.3721, 0.1191], ["O", "8f", 0.0672, 0.1409, 0.6971], ["O", "8f", 0.0878, 0.0568, 0.394], ["O", "8f", 0.178, 0.433, 0.6896], ["O", "8f", 0.1784, 0.3156, 0.0561], ["O", "8f", 0.2184, 0.3311, 0.3495]], "relaxed_in": "r²SCAN+U (U = 3 eV on Cu)", "starting_structure": "a calculated one from the Materials Project"}, "ground_state": {"method": "r²SCAN+U", "program": "our DFT code", "energy_above_hull_meV_per_atom": 27, "magnetic_order": "antiferromagnetic"}, "run_times": {"this_property": ["Our DFT code, r²SCAN+U single point with Bader charges (76 atoms, 48 k-points, spin-polarised): 2.4 min on 16 vCPUs (AMD EPYC)."]}}